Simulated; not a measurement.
{"formula": "EuGeRuO6", "space_group": "P312", "property": "effective masses", "method": {"name": "r²SCAN without spin–orbit coupling or phonons, as the bare bands' conductivity masses, averaged over each edge's carriers at 300 K", "program": "The DFT code and BoltzTraP2 26.3.1"}, "notes": ["A carrier's mass is the harmonic mean over directions.", "The distance to the next band is the least at one k-point, among the states within 0.1 eV of the edge.", "The masses are averaged over magnetic domains.", "Spin–orbit coupling on its heavy atoms can change the masses markedly.", "The moments are held in their order, which a real crystal may have lost at 300 K. Another order, even of nearly the same energy, can halve or double a heavy mass.", "Values are capped at 50 mₑ. A heavier mass is only rough, and the interpolation's noise can make it far too light.", "The magnetic cell is 4 times as large as the crystal's primitive cell. That folds the bands, so the next band can be the same one, brought from another wavevector.", "The remaining notes are on the crystal's structure and ground state.", "r²SCAN puts Eu's filled 4f levels too high, which narrows the gap of a compound of divalent Eu or closes it, and its volume can be 5% too small. It also binds trivalent Eu too weakly, by about 0.6 eV for each Eu atom beyond its usual error, in our test against measurement.", "Beside the open 4f shell of trivalent Ce, Eu or Yb, the gap in r²SCAN usually opens at the 4f levels, and was 4 to 8 times too narrow in our tests on five oxides.", "r²SCAN can choose the wrong magnetic order, or give one to a crystal that really has none."], "caution": "Some of these results are doubtful; see the notes after them.", "structure": {"cell": {"a": 5.053, "c": 5.011}, "sites": [["Eu", "1a", 0, 0, 0], ["Ge", "1d", "1/3", "2/3", 0.5], ["Ru", "1f", "2/3", "1/3", 0.5], ["O", "6l", 0.0072, 0.3724, 0.7105]], "relaxed_in": "r²SCAN", "starting_structure": "a calculated one, made by putting other elements into a structure from the Materials Project or the Crystallography Open Database and relaxing it with the learned potential PET-OMat"}, "values": {"electron_mass_mₑ": 46, "electron_masses_by_direction_mₑ": {"in the ab plane": "over 50", "along c": 22}, "electron_density_of_states_mass_mₑ": 19, "effective_density_of_conduction_states_at_300_K_per_cm3": 2.1e+21, "distance_to_the_next_conduction_band_of_its_spin_eV": 0.05, "hole_mass_mₑ": 14, "hole_masses_by_direction_mₑ": {"in the ab plane": 17, "along c": 10}, "hole_density_of_states_mass_mₑ": 11, "effective_density_of_valence_states_at_300_K_per_cm3": 9.6e+20, "distance_to_the_next_valence_band_of_its_spin_eV": 0.01}, "ground_state": {"method": "r²SCAN", "program": "dft", "energy_above_hull_meV_per_atom": 0, "magnetic_order": "antiferromagnetic"}, "notes_on_the_results": {"notes": ["Electrons: 94 mₑ in the ab plane and 22.4 along c, with a harmonic mean of 45.5. Their density-of-states mass, with all bands and valleys, is 18.9 mₑ. At the edge's own wavevector, the next band of its spin lies 0.14 eV higher. Among the states within 0.1 eV of the edge, that vertical distance falls to about 0.05 eV.", "The gap of these bands, 0.34 eV, is well under HSE06's, 2.54, but HSE06 can overstate the gaps of such compounds, so either may be the nearer.", "The real crystal may be a metal, without these band edges.", "The remaining notes are on the crystal's structure and ground state.", "Its Eu has a moment of about 6 μB, which marks it as trivalent, or nearly so. The real trivalent ion has no moment in its ground state, since its orbital moment, which is left out here, cancels its spin. r²SCAN also puts its one empty majority-spin 4f level at or just above the Fermi level, which closes any real gap or makes it far too narrow.", "In its magnetic order, a distortion strains the crystal by up to 0.4% and shifts atoms by up to 0.02 Å, which is averaged out in the structure that is given.", "The ground state leaves out spin–orbit coupling, which is strong on Ru, and can change or remove the moments, and with them the order and any gap."], "on_the_method": {"known_error": "We have no test on magnets or on bands as narrow as its electrons' and holes', whose masses depend strongly on the functional, and whose real carriers often hop as small polarons."}}, "run_times": {"this_property": ["r²SCAN single point with band energies, 8 runs (36 atoms, 128 k-points, spin-polarised): from 87 s (bands at 2 k-points) to 5.6 min (bands at 160 k-points) on 16 vCPUs (AMD EPYC), summing to 26 min.", "BoltzTraP2, band interpolation and Boltzmann transport (36 atoms, 18 bands, 339 irreducible k-points): 9 s on 4 vCPUs (AMD EPYC).", "Together these used 7.1 vCPU-hours."]}}